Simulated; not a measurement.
{"formula": "Sr2Pd2Pb", "space_group": "C2/c", "property": "plasma frequency and Fermi velocity", "method": {"name": "r²SCAN", "program": "The DFT code and BoltzTraP2 26.3.1", "known_error": "In our tests on 28 metals, its plasma frequencies missed the measured ones by 13% in the median and were mostly too high, most of all in the magnets Fe and FeSn, at 1.7 and 2.6 times the measured."}, "notes": ["BoltzTraP2 interpolated the bands from 1651 irreducible k-points. The sums over the Fermi surface are at 300 K, without spin–orbit coupling. The plasma frequency is Drude's, unscreened. All electrons are taken to have one mean free path λ, which isn't calculated. Correlations that make electrons heavier are left out."], "structure": {"cell": {"a": 10.544, "b": 5.991, "c": 8.557, "beta": 103.82}, "sites": [["Sr", "8f", 0.1481, 0.1484, 0.1476], ["Pd", "8f", 0.1365, 0.3628, 0.4953], ["Pb", "4e", 0, 0.6445, 0.25]], "relaxed_in": "r²SCAN", "starting_structure": "a calculated one from the Open Quantum Materials Database"}, "values": {"plasma_frequency_eV": 2.67, "rms_fermi_velocity_1e5_m_per_s": 3.35, "resistivity_times_mean_free_path_1e-16_ohm_m2": 25.5, "lowest_plasma_frequency_eV": 2.41, "highest_plasma_frequency_eV": 3.11, "resistivity_times_mean_free_path_along_best_axis_1e-16_ohm_m2": 21.6, "resistivity_times_mean_free_path_along_worst_axis_1e-16_ohm_m2": 28.5}, "ground_state": {"method": "r²SCAN", "program": "dft", "energy_above_hull_meV_per_atom": 18, "magnetic_order": "none"}, "notes_on_the_results": {"notes": ["The plasma frequency is 3.11 eV at 5° from c, 2.43 along b and 2.41 at 5° from the normal to the bc plane, with a root mean square of 2.67. On their own k-mesh, these sums have 0.64 states per eV and atom at the Fermi level.", "The resistivity times λ is 21.6 × 10⁻¹⁶ Ω m² at 11° from c, 27.7 at 11° from the normal to the bc plane and 28.5 along b, with a harmonic mean of 25.5."]}, "run_times": {"this_property": ["r²SCAN single point with band energies, 8 runs (10 atoms, 192 k-points): from 18 s (bands at 88 k-points) to 55 s (bands at 826 k-points) on 16 vCPUs, summing to 5.1 min.", "BoltzTraP2, band interpolation and Boltzmann transport, 4 runs (10 atoms, 4 bands): from 2 s (88 irreducible k-points) to 10 s (1,651 irreducible k-points) on 4 vCPUs (AMD EPYC), summing to 17 s.", "Together these used 83 vCPU-minutes."]}}